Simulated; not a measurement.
{"formula": "SiO2", "space_group": "C222", "property": "elastic stiffness", "method": {"name": "r²SCAN, from the stresses under strains of about 1% with the atoms relaxed, at 0 K", "program": "dft", "known_error": "In our tests of r²SCAN on semiconductors and insulators without moments, the bulk modulus was typically 6% from the measured one (167 crystals), and the shear modulus 4%, mostly too high (57)."}, "notes": ["The constants are the independent ones, in Voigt's notation, with x along a and y in the plane of a and b.", "The first three moduli are a polycrystal's, as Hill's means of Reuss's and Voigt's bounds, and they give the sound speeds and the Debye temperature. The hydrostatic bulk modulus is a single crystal's, in the limit of zero pressure. The minimum conductivity is Cahill's estimate of what vibrations alone would carry in the same solid fully disordered, at high temperature, and isn't the crystal's.", "An elastically stable crystal can still have unstable vibrations.", "The remaining notes are on the crystal's structure and ground state.", "The gap in r²SCAN is typically 20 to 30% too narrow, by our tests."], "caution": "Some of these results are doubtful; see the notes after them.", "structure": {"cell": {"a": 16.459, "b": 20.191, "c": 5.041}, "sites": [["Si", "8l", 0.0927, 0.1204, 0.5584], ["Si", "8l", 0.0922, 0.2782, 0.5646], ["Si", "8l", 0.1857, 0.0756, 0.0547], ["Si", "8l", 0.1883, 0.3113, 0.066], ["O", "4e", 0.2106, 0, 0], ["O", "4h", 0, 0.0998, 0.5], ["O", "4h", 0, 0.2988, 0.5], ["O", "4k", 0.25, 0.25, 0.0344], ["O", "8l", 0.1037, 0.1994, 0.5276], ["O", "8l", 0.1135, 0.3008, 0.8631], ["O", "8l", 0.1136, 0.0984, 0.8575], ["O", "8l", 0.1535, 0.0836, 0.3556], ["O", "8l", 0.1536, 0.3152, 0.3643], ["O", "8l", 0.2348, 0.3796, 0.0033]], "relaxed_in": "r²SCAN", "starting_structure": "a calculated one from the Materials Project"}, "values": {"bulk_modulus_GPa": 20.6, "shear_modulus_GPa": 23.8, "young_modulus_GPa": 51.5, "poisson_ratio": 0.08, "elastically_stable": true, "elastic_constants_GPa": {"C11": 64.5, "C12": 32.9, "C13": -11.5, "C22": 83.9, "C23": -21.2, "C33": 53.7, "C44": 10.2, "C55": 44.3, "C66": 17.6}, "density_g_per_cm3": 1.91, "hydrostatic_bulk_modulus_GPa": 18.6, "bulk_modulus_bounds_GPa": [18.6, 22.5], "shear_modulus_bounds_GPa": [19.7, 27.9], "universal_anisotropy_index": 2.3, "bulk_over_shear_modulus": 0.86, "young_moduli_along_x_y_z_GPa": [51.4, 62.6, 48.1], "linear_compressibilities_along_x_y_z_per_TPa": [13.4, 13.4, 26.8], "longitudinal_sound_speed_km_per_s": 5.24, "transverse_sound_speed_km_per_s": 3.53, "mean_sound_speed_km_per_s": 3.86, "debye_temperature_K": 443, "minimum_lattice_thermal_conductivity_W_per_m_K": 1.0}, "measured": ["Measured on SiO2 (amorphous): Debye temperature 498.5 K (298 K, from elastic constants, ultrasonic pulse).", "Measured on SiO2 (alpha-quartz, P3121): Debye temperature 572 K (single crystal, 298 K, from elastic constants).", "Measured on SiO2 (amorphous): Debye temperature 494 K (from elastic constants, Spectrosil fused silica, sound velocities).", "Measured on SiO2 (amorphous): Poisson's ratio 0.17 (glass).", "Measured on SiO2 (amorphous, vitreous): Poisson's ratio 0.17 (298 K).", "Measured on SiO2 (amorphous): Young's modulus 75 GPa (298 K).", "Measured on SiO2 (amorphous): Young's modulus 72.4 GPa (fiber).", "Measured on SiO2 (amorphous): Young's modulus 76 GPa (293 K).", "Measured on SiO2 (amorphous, silica glass): bulk modulus 37 GPa.", "Measured on SiO2 (amorphous): bulk modulus 36.9 GPa.", "Measured on SiO2 (tridymite, orthorhombic): density 2.27 g/cm³.", "Measured on SiO2 (α tridymite, C2/c): density 2270 kg/m³, or 2.27 g/cm³.", "Measured on SiO2 (amorphous, fused quartz glass): density 2.2 g/cm³ (293 K).", "Measured on SiO2 (amorphous, fused quartz): longitudinal speed of sound 5.96 km/s (isotropic glass).", "Measured on SiO2 (α-quartz, P3121): longitudinal speed of sound 6.05 km/s (298 K).", "Measured on SiO2 (amorphous): longitudinal speed of sound 5970 m/s (293 K).", "Measured on SiO2 (C2/c): mean speed of sound 5.042 km/s (measured elastic constants).", "Measured on SiO2 (amorphous, vitreous): shear modulus 31 GPa (298 K).", "Measured on SiO2 (amorphous, fused silica): shear modulus 31.4 GPa.", "Measured on SiO2 (amorphous): transverse speed of sound 3.76 km/s.", "Measured on SiO2 (amorphous): transverse speed of sound 3764 m/s (293 K, fused silica).", "Measured on SiO2 (amorphous): transverse speed of sound 3765 m/s (293 K, fused quartz)."], "ground_state": {"method": "r²SCAN", "program": "dft", "energy_above_hull_meV_per_atom": 13, "magnetic_order": "none"}, "notes_on_the_results": {"notes": ["The crystal is so anisotropic that its polycrystal's shear modulus, and what follows from that, is only a rough guide.", "The remaining notes are on the crystal's structure and ground state.", "The crystal lies 13 meV per atom above another structure of this formula, a measured one (COD 9005017) in space group P3_221."]}, "run_times": {"this_property": ["r²SCAN relaxation in a fixed cell for the elastic constants, 7 runs (48 atoms, 24 k-points): from 38 s (4 steps) to 95 s (9 steps) on 16 vCPUs (AMD EPYC), summing to 8.0 min."]}}